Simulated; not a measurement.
{"formula": "PdAgAu4", "space_group": "C2/m", "property": "relaxed structure and formation energy", "method": {"name": "r²SCAN", "program": "dft", "known_error": "On alloys and other crystals with few anions or none in our tests, it missed measured formation enthalpies by 0.05 eV per atom and volumes by 1.5% on average. Its competing phases and elements may have used any of our builds. Put on one zero, their energies agreed within 0.13 meV per atom in nine of ten, but about one magnetic run in fifty ended in another state."}, "notes": ["A learned potential took the relaxation's first steps, and DFT finished it. No distortion of lower symmetry was looked for, except any that an order of spins or orbitals brings, so the crystal may be unstable against one.", "The values with spin–orbit coupling rest on a further run, with no atom moved. All the others leave it out.", "The hull is built from a list of measured and predicted phases of these elements, in the same method. Most of those were relaxed by a learned potential and then loosely by DFT, which in a few left the potential's cell as it was.", "In our tests the cohesive energies of 22 transition metals missed by 0.4 eV per atom on average, and a compound carries its elements' errors in proportion.", "The states at the Fermi level are averaged over about 0.1 eV.", "A label such as Au1 counts that element's sites, in the structure's order.", "The formation energy is relative to fcc Pd (ferromagnetic in r²SCAN, unlike the real metal; the moments lower that metal by about 10 meV per Pd atom), fcc Ag and fcc Au.", "Our list of phases has no other structure of this formula, so none was compared."], "caution": "Some of these results are doubtful; see the notes after them.", "values": {"formation_energy_eV_per_atom": -0.066, "energy_above_hull_meV_per_atom": 25, "cohesive_energy_eV_per_atom": 3.51, "band_gap_eV": 0.0, "states_at_fermi_level_per_eV_per_atom": 0.26, "unenhanced_sommerfeld_coefficient_mJ_per_K2_per_mol_of_atoms": 0.61, "density_g_per_cm3": 16.18, "volume_Å3_per_atom": 17.14, "magnetic_order": "none", "formation_energy_with_spin_orbit_eV_per_atom": -0.068, "band_gap_with_spin_orbit_eV": 0.0, "states_at_fermi_level_with_spin_orbit_per_eV_per_atom": 0.27, "dimensions_of_bonding": 3, "is_polar": false, "nearest_neighbours_Å": {"Au–Au": 2.81, "Pd–Ag": 2.83}, "neighbours": {"Pd": "2 Ag at 2.83 Å and 8 Au (6 at 2.83 and 2 at 2.92 Å)", "Ag": "2 Pd at 2.83 Å and 8 Au (6 at 2.84 and 2 at 2.93 Å)", "Au1": "6 Au at 2.81 to 2.98 Å, 3 Ag at 2.84 Å and 1 Pd at 2.92 Å", "Au2": "6 Au at 2.81 to 2.95 Å, 3 Pd at 2.83 Å and 1 Ag at 2.93 Å"}, "lowest_mixture_of_other_formulas": [{"formula": "AgAu3", "space_group": "Pm-3m", "share_of_atoms": 0.364, "formation_energy_eV_per_atom": -0.06, "structure_is_from": "the Materials Project"}, {"formula": "Pd3Au8", "space_group": "C2/m", "share_of_atoms": 0.333, "formation_energy_eV_per_atom": -0.099, "structure_is_from": "Alexandria"}, {"formula": "PdAgAu2", "space_group": "P4/mmm", "share_of_atoms": 0.303, "formation_energy_eV_per_atom": -0.122, "structure_is_from": "Alexandria"}], "energy_above_that_mixture_meV_per_atom": 25}, "structure": {"cell": {"a": 7.613, "b": 4.83, "c": 5.651, "beta": 98.1}, "sites": [["Pd", "2a", 0, 0, 0], ["Ag", "2c", 0, 0, 0.5], ["Au", "4i", 0.3325, 0, 0.3285], ["Au", "4i", 0.3329, 0, 0.8322]], "relaxed_in": "r²SCAN", "before_relaxation": {"source": "a calculated one from the Alexandria database", "space_group": "C2/m", "cell": {"a": 7.678, "b": 4.874, "c": 5.712, "beta": 98.26}, "sites": [["Pd", "2a", 0, 0, 0], ["Ag", "2c", 0, 0, 0.5], ["Au", "4i", 0.3326, 0, 0.3291], ["Au", "4i", 0.3331, 0, 0.8332]]}}, "notes_on_the_results": {"notes": ["In a separate calculation of its elastic constants at 0 K, a strain lowered the structure's energy, so it came out mechanically unstable. These values are for it undistorted.", "No lower state came from starting with parallel or opposed spins."]}, "run_times": {"relaxation_and_ground_state": ["The learned potential PET-MAD, first guess at the structure, which DFT may not use (6 atoms): 10 s on 4 vCPUs (AMD EPYC).", "r²SCAN single point, 9 runs (6 atoms): from 9 s (392 k-points, light settings) to 47 s (972 k-points) on 4 vCPUs, summing to 3.3 min.", "r²SCAN single point, 4 runs (12 atoms, spin-polarised, light settings): from 8 s (160 k-points) to 26 s (196 k-points) on 16 vCPUs, summing to 62 s.", "r²SCAN relaxation, 2 runs (6 atoms): 8 s (384 k-points, 6 steps) and 18 s (972 k-points, 4 steps) on 16 vCPUs.", "r²SCAN single point with band energies (6 atoms, 486 k-points, bands at 636 k-points): 16 s on 16 vCPUs (Intel Xeon).", "r²SCAN single point with density of states (6 atoms, 192 k-points, 1,536-point k-mesh for the density of states): 11 s on 16 vCPUs (Intel Xeon).", "r²SCAN+SOC single point with density of states (6 atoms, 192 k-points, 1,536-point k-mesh for the density of states): 35 s on 16 vCPUs (Intel Xeon).", "Together these used 54 vCPU-minutes."]}}